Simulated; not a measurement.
{"formula": "Li3Mn3TiO8", "space_group": "P-1", "property": "orbital make-up of the electronic states", "method": {"name": "r²SCAN+U (U = 1.7 eV on Mn and 1.4 eV on Ti), with Löwdin's projections of the states", "program": "our DFT code", "known_error": "In our tests on eleven compounds of Cr to Ni, VASP's U, which acts on other orbitals than our DFT code's, gave the d states 1 to 9 points more of the valence edge, in one made the lowest empty state another band's, and moved the d states' centre up by up to 0.4 eV and the anion's p down by up to 0.6 in the five where those were compared, while another choice of orbitals often changes a share by 10 to 60% of itself."}, "notes": ["Our DFT code projects the states on free atoms' orbitals, made orthogonal by Löwdin's method, and our own script averages over energy, so counts and shares are approximate.", "A shell's centre is the mean energy of the middle 80% of its filled states, over all its element's atoms, and its marks are the means around their 10% and 90% points. Its count includes its share of the bonds, so a formally empty shell has one too.", "What a shell has below the lowest energy that is counted, as in the 2s bands of N, O and F, is left out, so its count can be short.", "Energies are from the valence-band top, and states are counted down to −12 eV. A shell may have gaps between its marks, so its centre is a mean and needn't be a level. Weight in a distant band can pull a mark far out, and the centre too.", "The U lowers the filled states of the shell that it acts on and raises the empty ones, so these figures depend on its size.", "The shares of the highest filled and the lowest empty state are means over any states that are degenerate with them. Those within 0.3 eV can differ, since a flatter band nearby can outweigh that state.", "The rest of the states lies in shells that aren't named, such as most elements' outer s, or in no orbital, as between the atoms. Most metals' empty p shells aren't projected on, so their neighbours' counts and shares take in part of that weight.", "The remaining notes are on the crystal's structure and ground state.", "The crystal's structure is within 0.1 Å of space group C2/m.", "In our tests on oxides, the gap in r²SCAN with a U missed measured ones by 0.5 eV on average, and was about as often too wide as too narrow.", "r²SCAN+U can choose the wrong magnetic order, or give one to a crystal that really has none."], "caution": "The crystal's structure or ground state is in some doubt; see the notes after the results.", "values": {"filled_shells": {"Mn 3d": {"electrons_per_atom": 4.9, "centre_eV": -3.79, "lower_mark_eV": -5.8, "upper_mark_eV": -1.2}, "Ti 3d": {"electrons_per_atom": 1.9, "centre_eV": -4.15, "lower_mark_eV": -5.8, "upper_mark_eV": -2.2}, "O 2p": {"electrons_per_atom": 5.1, "centre_eV": -3.4, "lower_mark_eV": -5.5, "upper_mark_eV": -1.4}}, "shares_within_0.3_eV_of_the_valence_band_top_percent": {"O 2p": 54, "Mn 3d": 41, "Ti 3d": 2, "the rest": 4}, "shares_within_0.3_eV_of_the_conduction_band_bottom_percent": {"Mn 3d": 52, "O 2p": 35, "Ti 3d": 6, "the rest": 6}, "shares_of_the_highest_filled_state_percent": {"O 2p": 54, "Mn 3d": 41, "the rest": 5}, "shares_of_the_lowest_empty_state_percent": {"Mn 3d": 53, "O 2p": 33, "Ti 3d": 7, "the rest": 7}, "other_spins_edge_below_the_valence_band_top_eV": 0.34, "other_spins_edge_above_the_conduction_band_bottom_eV": 0.02, "top_and_bottom_have_opposite_spins": false}, "structure": {"cell": {"a": 5.692, "b": 5.86, "c": 5.998, "alpha": 118.04, "beta": 118.26, "gamma": 90.18}, "sites": [["Li", "1a", 0, 0, 0], ["Li", "1d", 0.5, 0, 0], ["Li", "1g", 0, 0.5, 0.5], ["Mn", "1c", 0, 0.5, 0], ["Mn", "1e", 0.5, 0.5, 0], ["Mn", "1f", 0.5, 0, 0.5], ["Ti", "1b", 0, 0, 0.5], ["O", "2i", 0.2565, 0.7864, 0.5163], ["O", "2i", 0.2406, 0.2141, 0.4839], ["O", "2i", 0.2449, 0.7167, 0.99], ["O", "2i", 0.2263, 0.2522, 0.9527]], "relaxed_in": "r²SCAN+U (U = 1.7 eV on Mn and 1.4 eV on Ti)", "starting_structure": "a calculated one from the Materials Project"}, "ground_state": {"method": "r²SCAN+U", "program": "our DFT code", "energy_above_hull_meV_per_atom": 66, "magnetic_order": "ferrimagnetic", "kind_of_order_is_decided_in_this_method": false}, "notes_on_the_results": {"notes": ["The remaining notes are on the crystal's structure and ground state.", "The magnetic order is undecided, since the lowest states are too close to rank with confidence.", "The electrons with a U may settle in several states, and this is the lowest that a search found in this cell."]}, "run_times": {"this_property": ["Our DFT code, r²SCAN+U single point with density of states (15 atoms, 180 k-points, 1,716-point k-mesh for the density of states, spin-polarised): 5.0 min on 16 vCPUs (Intel Xeon)."]}}